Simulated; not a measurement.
{"material": "amorphous Ta₃₉Ti₂₉B₂₄Nb₈", "family": "amorphous metals", "design": {"base": "Ta", "second": "Ti", "second_percent": 29, "third": "Nb", "third_percent": 8, "fourth": "B", "fourth_percent": 24}, "nominal_atomic_percent": {"B": 24.0, "Nb": 8.0, "Ta": 39.0, "Ti": 29.0}, "method": "The learned potential PET-MAD-S 1.6 cooled 6 melts of about 100 atoms (starting temperature 4400 to 4500 K) at 120 K/ps, with its pressure corrected to DFT's, to 45% of their starting temperature, and then to 300 K in a few ps. r²SCAN then relaxed each glass's atoms and volume at 0 K. So fast a quench leaves more disorder than a real glass has, and the composition may really crystallise or unmix. VASP then calculated the cells in r²SCAN at one k-point, without spin. A cell counts as relaxed if no force is over 0.15 eV/Å. For the moduli, our DFT code relaxed the atoms of each cell further, to a tolerance of 0.01 eV/Å, in r²SCAN at one k-point, at VASP's volume and with spin treated as in VASP. In the cells that gave moduli, atoms moved by up to 0.73 Å, so some of the moduli are of a slightly different structure from the other values'. Our DFT code then relaxed the atoms again under each of six strains, at ±1%. A cell gives no moduli if an atom then moves by over 0.15 Å. The cells that stay elastic may be stiffer than the others. One k-point is coarse for a metal, so a finer mesh could move the moduli either way. The moduli are Voigt's averages, an upper bound. Neighbours are counted within the mean of their solid-angle shells (but within 0.4 Å of the sum of their covalent radii for a pair of B or P with B, Si, P or Ge), and their means are over the atoms. The mean bond length is over all those pairs. The check against measurements used each kind of bond's median instead, and not this mean. In the list of neighbours alone, the pairs of Nb, Ta and Ti with any metal are instead counted up to the first minimum in each pair's radial distribution function, pooled over our metallic glasses: 3.90 Å for Nb–Nb, 3.88 Å for Nb–Ta, 3.94 Å for Nb–Ti, 3.94 Å for Ta–Ta, 3.96 Å for Ta–Ti and 3.84 Å for Ti–Ti. Those minima are broad, and cutoffs that were 0.1 Å shorter would lower the count around Nb by 3%, Ta by 2% and Ti by 2%. The longest of those pairs needn't touch. The solid-angle shells leave out a large atom's furthest neighbours, so the mean coordination number is under this list's average of 13.2, and the mean bond length is shorter than it would be over this list's pairs. Counts up to those minima weren't in the check against measurements. The formation energy is from the elements' crystals and molecules, whose runs had their own cutoff and k-meshes, with no correction.", "check_against_measurements": {"summary": "Against measurements on amorphous metals, this method's mean error, and its root-mean-square error in a change, were: density 3% high and 9% (31 cases); Young's modulus 9% low and 17% (58 cases, and 2 with no value). Over amorphous materials of all sorts, they were 1% high and 2% for 50 bond lengths, and 1% high and 13% for 53 coordination numbers. No formation energy or thermal conductivity was compared. Magnetisations were compared almost only for alloys rich in Fe, Co and Ni. The spins start parallel, so a dilute alloy can keep a moment here and really be no ferromagnet, as Co₄₅Y₅₅ did, with 0.12 T. Moduli for which DFT relaxed the atoms under strain, as here, weren't compared with measurements. In those that were, a learned potential proposed how the atoms shift, which relaxes them less fully, and so gives stiffer values. So this record's method is probably further below measured moduli, on average, than that comparison shows.", "properties": {"density": {"bar": "missed, with an error in a change of 9%, against a bar of 5.5% and 80% for predicting no change", "least_change_taken_as_resolved": "10%"}, "Young's modulus": {"bar": "unchecked", "least_change_taken_as_resolved": "22%"}}}, "density_g_per_cm3": {"mean": 10.427, "standard_error": 0.034, "cells": 6}, "youngs_modulus_gpa": {"mean": 141.193, "standard_error": 2.339, "cells": 4}, "mean_coordination": {"mean": 11.86, "standard_error": 0.019, "cells": 6}, "mean_bond_length_angstrom": {"mean": 2.799, "standard_error": 0.001, "cells": 6}, "formation_energy_ev_per_atom": {"mean": -0.142, "standard_error": 0.005, "cells": 6}, "reuss_lower_bound_on_youngs_modulus_gpa": 132.635, "neighbours": {"B": {"B": {"number": 0.667, "median_distance_angstrom": 1.789}, "Nb": {"number": 0.819, "median_distance_angstrom": 2.44}, "Ta": {"number": 4.153, "median_distance_angstrom": 2.419}, "Ti": {"number": 2.91, "median_distance_angstrom": 2.413}}, "Nb": {"B": {"number": 2.458, "median_distance_angstrom": 2.44}, "Nb": {"number": 1.125, "median_distance_angstrom": 3.093}, "Ta": {"number": 6.458, "median_distance_angstrom": 3.037}, "Ti": {"number": 4.75, "median_distance_angstrom": 3.037}}, "Ta": {"B": {"number": 2.556, "median_distance_angstrom": 2.419}, "Nb": {"number": 1.325, "median_distance_angstrom": 3.037}, "Ta": {"number": 6.145, "median_distance_angstrom": 3.021}, "Ti": {"number": 4.735, "median_distance_angstrom": 3.004}}, "Ti": {"B": {"number": 2.408, "median_distance_angstrom": 2.413}, "Nb": {"number": 1.31, "median_distance_angstrom": 3.037}, "Ta": {"number": 6.368, "median_distance_angstrom": 3.004}, "Ti": {"number": 4.356, "median_distance_angstrom": 2.973}}}, "notes_on_the_results": {"remarks": ["Cell 3 gave no elastic constants. An atom moved by over 0.15 Å under a strain of 1%, which doesn't count as elastic.", "Cell 4 gave no elastic constants. An atom moved by over 0.15 Å under a strain of 1%, which doesn't count as elastic."]}, "run_times": ["melt and quench on the learned potential PET-MAD-S 1.6, 6 runs (99 to 101 atoms): 6,652 to 7,717 s each on 4 vCPUs (AMD EPYC).", "tight r²SCAN relaxation in our DFT code, 6 runs (99 to 101 atoms): 30 to 141 s each on 16 vCPUs (AMD EPYC, Intel Xeon).", "r²SCAN relaxations in our DFT code at a strain of each sign, 26 runs (99 to 101 atoms): 68 to 256 s each on 16 vCPUs (AMD EPYC, Intel Xeon)."]}